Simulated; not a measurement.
{"formula": "Tl2BeSiTe4", "space_group": "I-42m", "property": "Bader charges", "method": {"name": "r²SCAN+rVV10, with Bader's analysis of the density", "program": "our DFT code", "known_error": "In our tests on over 100 crystals, our DFT code's and VASP's mean charges of an element differed by 0.01 e in the median, and by about 0.3 e at most, in perchlorates, where our DFT code's match a calculation with all the electrons."}, "notes": ["A Bader charge is not an oxidation state: in a salt it's usually smaller, and in an alloy it also counts how the atoms share the space.", "Our own script averages the atoms' charges, and gives any maximum of the density on a bond between two like atoms of a non-metal or metalloid to those atoms.", "The values leave out spin–orbit coupling.", "The remaining notes are on the crystal's structure and ground state.", "The ground state's two gaps alone don't show whether spin–orbit coupling has inverted the bands.", "Without spin–orbit coupling, a narrow gap in r²SCAN+rVV10 of a compound of Sb, Te, Hg or Tl can be too wide as well as too narrow.", "With spin–orbit coupling a gap in r²SCAN+rVV10 is usually too narrow, unless the bands are inverted, so it needn't be nearer the real one than the gap without."], "structure": {"cell": {"a": 8.444, "c": 6.559}, "sites": [["Tl", "4c", 0, 0.5, 0], ["Be", "2a", 0, 0, 0], ["Si", "2b", 0, 0, 0.5], ["Te", "8i", 0.1597, 0.1597, 0.2463]], "relaxed_in": "r²SCAN+rVV10", "starting_structure": "a calculated one, made by putting other elements into a structure from the Materials Project or the Crystallography Open Database and relaxing it with the learned potential PET-OMat"}, "values": {"mean_charges_e": {"Tl": 0.48, "Be": 1.54, "Si": 0.87, "Te": -0.84}, "mean_basin_volumes_Å3": {"Tl": 27.9, "Be": 3.3, "Si": 15.9, "Te": 39.7}}, "ground_state": {"method": "r²SCAN+rVV10", "program": "our DFT code", "energy_above_hull_meV_per_atom": 10, "magnetic_order": "none"}, "run_times": {"this_property": ["Our DFT code, r²SCAN+rVV10 single point with Bader charges (8 atoms, 192 k-points): 38 s on 4 vCPUs (AMD EPYC)."]}}